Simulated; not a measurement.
{"formula": "TlAgMgF6", "space_group": "P4_2nm", "property": "effective masses", "method": {"name": "r²SCAN without spin–orbit coupling or phonons, as the bare bands' conductivity masses, averaged over each edge's carriers at 300 K", "program": "The DFT code and BoltzTraP2 26.3.1"}, "notes": ["A carrier's mass is the harmonic mean over directions.", "The distance to the next band is the least at one k-point, among the states within 0.1 eV of the edge.", "Spin–orbit coupling on its heavy atoms can change the masses markedly.", "Spin–orbit coupling splits a degenerate valence top, and can make the holes' density-of-states mass lighter.", "Values are capped at 50 mₑ. A heavier mass is only rough, and the interpolation's noise can make it far too light.", "The remaining notes are on the crystal's structure and ground state.", "r²SCAN puts Cu's and Ag's filled d levels too high, so such a compound's gap is typically 1 to 2 eV too narrow, and can close."], "caution": "Some of these results are doubtful; see the notes after them.", "values": {"electron_mass_mₑ": 0.6, "electron_masses_by_direction_mₑ": {"in the ab plane": 0.6, "along c": 0.59}, "electron_density_of_states_mass_mₑ": 0.59, "effective_density_of_conduction_states_at_300_K_per_cm3": 1.1e+19, "conduction_bottom_at": "Γ", "distance_to_the_next_conduction_band_eV": 1.03, "hole_mass_mₑ": 4.6, "hole_masses_by_direction_mₑ": {"in the ab plane": 3.1, "along c": "over 50"}, "hole_density_of_states_mass_mₑ": 18, "effective_density_of_valence_states_at_300_K_per_cm3": 1.9e+21, "valence_top_at": "R", "distance_to_the_next_valence_band_eV": 0.0}, "structure": {"cell": {"a": 5.084, "c": 10.063}, "sites": [["Tl", "2a", 0, 0, 0], ["Ag", "2a", 0, 0, 0.3299], ["Mg", "2a", 0, 0, 0.663], ["F", "4c", 0.1748, 0.1748, 0.8204], ["F", "4c", 0.2004, 0.2004, 0.5248], ["F", "4c", 0.2243, 0.2243, 0.1464]], "relaxed_in": "r²SCAN", "starting_structure": "a calculated one from the Alexandria database"}, "ground_state": {"method": "r²SCAN", "program": "dft", "energy_above_hull_meV_per_atom": 47, "magnetic_order": "none"}, "notes_on_the_results": {"notes": ["Holes, whose edge lies at R: 3.07 mₑ in the ab plane and 170 along c, with a harmonic mean of 4.56. Their density-of-states mass, with all bands and valleys, is 18.1 mₑ. Two bands meet at the edge, to within 5 meV.", "The gap of these bands, 0.79 eV, is well under HSE06's with spin–orbit coupling, 2.14, so their edges may be other states than the real ones, or have other shapes."], "on_the_method": {"known_error": "We have no test on bands as narrow as its holes', whose masses depend strongly on the functional, and whose real carriers often hop as small polarons."}}, "run_times": {"this_property": ["r²SCAN single point with band energies, 3 runs (18 atoms, 100 k-points): from 20 s (bands at 1 k-point) to 30 s (bands at 30 k-points) on 4 vCPUs (Intel Xeon), summing to 72 s.", "r²SCAN single point with band energies, 4 runs (18 atoms, 100 k-points): from 24 s (bands at 256 k-points) to 49 s (bands at 320 k-points) on 16 vCPUs, summing to 2.2 min.", "BoltzTraP2, band interpolation and Boltzmann transport (18 atoms, 5 bands, 422 irreducible k-points): 11 s on 4 vCPUs (AMD EPYC).", "Together these used 41 vCPU-minutes."]}}